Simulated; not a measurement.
{"formula": "RhCuZnGa", "space_group": "F-43m", "property": "relaxed structure and formation energy", "method": {"name": "r²SCAN", "program": "dft", "known_error": "On alloys and other crystals with few anions or none in our tests, it missed measured formation enthalpies by 0.05 eV per atom and volumes by 1.5% on average. Its competing phases and elements may have used any of our builds. Put on one zero, their energies agreed within 0.13 meV per atom in nine of ten, but about one magnetic run in fifty ended in another state."}, "notes": ["A learned potential took the relaxation's first steps, and DFT finished it. No distortion of lower symmetry was looked for, except any that an order of spins or orbitals brings, so the crystal may be unstable against one.", "The hull is built from a list of measured and predicted phases of these elements, in the same method. Most of those were relaxed by a learned potential and then loosely by DFT, which in a few left the potential's cell as it was.", "In our tests the cohesive energies of 22 transition metals missed by 0.4 eV per atom on average, and a compound carries its elements' errors in proportion.", "The states at the Fermi level are averaged over about 0.1 eV.", "The formation energy is relative to fcc Rh, fcc Cu, hcp Zn and α-Ga.", "Our list of phases has no other structure of this formula, so none was compared."], "structure": {"cell": {"a": 5.947}, "sites": [["Rh", "4a", 0, 0, 0], ["Cu", "4b", 0.5, 0.5, 0.5], ["Zn", "4c", 0.25, 0.25, 0.25], ["Ga", "4d", 0.75, 0.75, 0.75]], "relaxed_in": "r²SCAN", "before_relaxation": {"source": "a calculated one from the Alexandria database", "space_group": "F-43m", "cell": {"a": 6.026}, "sites": [["Rh", "4a", 0, 0, 0], ["Cu", "4b", 0.5, 0.5, 0.5], ["Zn", "4c", 0.25, 0.25, 0.25], ["Ga", "4d", 0.75, 0.75, 0.75]]}}, "values": {"formation_energy_eV_per_atom": -0.353, "energy_above_hull_meV_per_atom": 75, "cohesive_energy_eV_per_atom": 3.76, "band_gap_eV": 0.0, "states_at_fermi_level_per_eV_per_atom": 0.39, "unenhanced_sommerfeld_coefficient_mJ_per_K2_per_mol_of_atoms": 0.92, "density_g_per_cm3": 9.53, "volume_Å3_per_atom": 13.14, "magnetic_order": "none", "dimensions_of_bonding": 3, "is_polar": false, "nearest_neighbours_Å": {"Cu–Zn": 2.57, "Rh–Ga": 2.57, "Rh–Zn": 2.57}, "neighbours": {"Rh": "4 Zn at 2.57 Å, 4 Ga at 2.57 Å and 6 Cu at 2.97 Å", "Cu": "4 Zn at 2.57 Å, 4 Ga at 2.57 Å and 6 Rh at 2.97 Å", "Zn": "4 Cu at 2.57 Å, 4 Rh at 2.57 Å and 6 Ga at 2.97 Å", "Ga": "4 Rh at 2.57 Å, 4 Cu at 2.57 Å and 6 Zn at 2.97 Å"}, "lowest_mixture_of_other_formulas": [{"formula": "Rh4ZnGa3", "space_group": "R-3m", "share_of_atoms": 0.415, "formation_energy_eV_per_atom": -0.732, "structure_is_by_analogy": true}, {"formula": "Cu5Zn8", "space_group": "I-43m", "share_of_atoms": 0.284, "formation_energy_eV_per_atom": -0.126, "structure_is_from": "the Materials Project"}, {"formula": "Cu6ZnGa", "space_group": "P-6m2", "share_of_atoms": 0.188, "formation_energy_eV_per_atom": -0.092, "structure_is_from": "OQMD"}, {"formula": "Rh3Ga5", "space_group": "P-1", "share_of_atoms": 0.114, "formation_energy_eV_per_atom": -0.633, "structure_is_from": "the Materials Project"}], "energy_above_that_mixture_meV_per_atom": 75}, "notes_on_the_results": {"notes": ["No lower state came from starting with parallel or opposed spins."]}, "run_times": {"relaxation_and_ground_state": ["The learned potential PET-MAD, first guess at the structure, which DFT may not use (4 atoms): 15 s on 4 vCPUs (AMD EPYC).", "r²SCAN single point, 8 runs: from 6 s (4 atoms, 9×9×9 k-mesh, light settings) to 30 s (8 atoms, 432 k-points, spin-polarised, light settings) on 4 vCPUs (Intel Xeon), summing to 1.8 min.", "r²SCAN relaxation, 2 runs (4 atoms, 4 steps): 11 s (9×9×9 k-mesh) and 25 s (16×16×16 k-mesh) on 4 vCPUs (Intel Xeon).", "r²SCAN single point with band energies (4 atoms, 1,024 k-points, bands at 145 k-points): 13 s on 4 vCPUs (Intel Xeon).", "Together these used 11 vCPU-minutes."]}}